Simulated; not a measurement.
{"reaction": "ZnMe(NHMe) → ZnMe + NHMe", "what": "Loss of NHMe from methyl(methylamido)zinc as a radical, in the gas", "ligands": {"Me": "methyl", "NHMe": "methylamido"}, "about": "Each species is calculated as one uncharged molecule in vacuum, in its lowest form found, whatever its form in a real solid, liquid or vapour. Molecules are chosen to fill series, and some have never been made.", "series": ["Loss of NHMe from MMe(NHMe) as a radical, in the gas", "Loss of X from ZnMeX as a radical, in the gas", "Loss of NHMe from Zn(NHMe)Z as a radical, in the gas"], "method": {"program": "The DFT code, in Gaussian basis sets, with all electrons and scalar relativity (X2C).", "structures": "Shapes, conformers and spins were searched with the learned potential OrbMol-v2. The lowest few of each spin were then relaxed in PBE0-D3(BJ), which also gave the harmonic vibrations. That used x2c-TZVPPall on C and H, and the energies' basis on other atoms.", "energies": "Single points on those structures, each with a search for lower electronic states, in x2c-TZVPPall (quadruple zeta from K on) with added diffuse functions, and with no counterpoise correction. Open shells are unrestricted, and so is a singlet where that lowers it. Each species has the spin that is lowest in ωB97M-V, which is the main method. ωB97M(2) is a double hybrid.", "CCSD(T)": "On restricted Hartree–Fock orbitals, in x2c-TZVPPall, plus MP2's change on going to x2c-QZVPPall with added diffuse functions. Hf to Hg instead have cc-pwCVTZ-PP and cc-pwCVQZ-PP, with core potentials. The valence is correlated, with any shells just under it, and the rest is frozen. It isn't extrapolated to a complete basis.", "thermal_terms": "An ideal gas at 1 bar, of rigid rotors with PBE0-D3(BJ)'s unscaled harmonic vibrations. The entropy of modes under about 100 cm⁻¹ is damped by Grimme's formula. Only one conformer counts, so entropies and free energies of floppy molecules are rough. All the methods share these terms, and the spin–orbit shift.", "charges_and_bond_orders": "Intrinsic charges and spin populations come from the DFT code's own form of intrinsic atomic orbitals, and bond orders are Wiberg–Mayer indices in similar orbitals.", "spin_orbit_coupling": "Only degenerate radicals' first-order lowering is counted, from their PBE0 orbitals, or for a free atom from the DFT code's built-in PBE atom."}, "check_against_measurements": "This reaction counts as unchecked, as the check had too few cases like it. On 36 measured main-group bond enthalpies (nearly all to H, halogens or alkyls, and none of them to Ga or In), ωB97M-V is off by a mean of 10 kJ/mol (3.1%), and passes the marks that were set beforehand.", "check_of_the_search": "Of 139 random reactions that were searched again, with 2.5 times the effort and other random starts, 0 of 263 species and 2 of 32 saddles came out over 4 kJ/mol lower. The largest fall in a barrier was 41 kJ/mol (13%). The reaction enthalpies moved by a mean of 0.1 kJ/mol (0.04%). That leaves out 1 whose repeat hadn't ended.", "products_less_reactants": {"enthalpy_at_298_K_kJ_per_mol": {"ωB97M-V": 315.6, "PBE0-D3(BJ)": 300.2, "r²SCAN-D4": 295.4, "ωB97M(2)": 325.2, "CCSD(T)": 332.0}, "agreement": "The 5 values agree on its sign. They span 37 kJ/mol, or 12% of ωB97M-V's.", "its_parts_kJ_per_mol": {"ωB97M-V electronic energy": 328.9, "spin–orbit shift": 0.0, "PBE0-D3(BJ) zero-point energy": -14.1, "heating to 298 K": 0.8}, "PBE0-D3(BJ)_entropy_at_298_K_J_per_mol_K": 141, "ωB97M-V_Gibbs_energy_at_1_bar_kJ_per_mol": {"298 K": 273, "500 K": 242, "700 K": 211}, "D3(BJ)_dispersion's_part_of_PBE0's_value_kJ_per_mol": 4.8}, "the_broken_bond_in_PBE0-D3(BJ)": {"ligand": "NHMe", "distances_Å": {"Zn–N": 1.801}, "bond_order": 0.5, "relaxed_force_constant_N_per_m": 352, "ligand's_intrinsic_charge_e": -0.71, "ligand's_Bader_charge_e": -0.56, "electronic_energy_to_part_the_unrelaxed_fragments_kJ_per_mol": 321, "their_relaxation_afterwards_kJ_per_mol": {"the rest": -5, "the ligand": -4}}, "ceilings_on_the_rate": {"method": "A rough ceiling, as no path was searched: the equilibrium constant, times the rate at which the two products would rejoin if every collision of hard spheres 5 Å across did so, and at most kT/h. A barrier to rejoining, a change of spin or the need to line up makes the real rate lower, perhaps by powers of ten. It's the forward rate alone, in the high-pressure limit, so a small molecule at a reactor's pressure can be far slower, and a surface far faster. The rates aren't checked against measurements, and an error of 10 kJ/mol changes one 8-fold at 300 °C. The methods share their entropies, whose error can be tenfold too, and isn't in the spread.", "200 °C": {"log10_of_the_rate_per_s": {"ωB97M-V": -17.3, "PBE0-D3(BJ)": -15.6, "r²SCAN-D4": -15.1, "ωB97M(2)": -18.4, "CCSD(T)": -19.1}, "spread_across_methods_in_powers_of_ten": 4.0, "in_ωB97M-V": {"set_by": "the products' parting", "ΔH_kJ_per_mol": 314, "log10_of_the_prefactor_of_exp(−ΔH/RT)_per_s": 17.4}}, "300 °C": {"log10_of_the_rate_per_s": {"ωB97M-V": -11.2, "PBE0-D3(BJ)": -9.8, "r²SCAN-D4": -9.4, "ωB97M(2)": -12.1, "CCSD(T)": -12.7}, "spread_across_methods_in_powers_of_ten": 3.3, "in_ωB97M-V": {"set_by": "the products' parting", "ΔH_kJ_per_mol": 313, "log10_of_the_prefactor_of_exp(−ΔH/RT)_per_s": 17.4}}, "400 °C": {"log10_of_the_rate_per_s": {"ωB97M-V": -6.9, "PBE0-D3(BJ)": -5.7, "r²SCAN-D4": -5.3, "ωB97M(2)": -7.6, "CCSD(T)": -8.2}, "spread_across_methods_in_powers_of_ten": 2.8, "in_ωB97M-V": {"set_by": "the products' parting", "ΔH_kJ_per_mol": 312, "log10_of_the_prefactor_of_exp(−ΔH/RT)_per_s": 17.3}}}, "species": [{"species": "ZnMe(NHMe)", "name": "methyl(methylamido)zinc", "formula": "C2H7NZn", "spin": "singlet", "starts_relaxed": {"by the learned potential": 24, "by DFT, until clearly higher": 1}, "in_PBE0-D3(BJ)": {"bonds_to_the_centre": [{"ligand": "Me", "count": 1, "distances_Å": {"Zn–C": 1.91}, "bond_order": 0.64, "relaxed_force_constant_N_per_m": 243, "ligand's_intrinsic_charge_e": -0.55}, {"ligand": "NHMe", "count": 1, "distances_Å": {"Zn–N": 1.801}, "bond_order": 0.5, "relaxed_force_constant_N_per_m": 352, "ligand's_intrinsic_charge_e": -0.71}], "angles_degrees": {"C–Zn–N": [180]}, "centre's_charge_e": {"intrinsic": 1.25, "Bader": 0.93}, "dipole_moment_D": 0.23, "highest_filled_level_eV": -5.9, "orbital_gap_eV": 5.51, "zero_point_energy_kJ_per_mol": 232.3, "entropy_at_298_K_J_per_mol_K": 358, "strongest_harmonic_infrared_bands_[cm⁻¹,km/mol]": [[334, 70], [655, 55], [708, 58], [1146, 106], [2982, 139]], "atoms_Å": "Zn 0.000 0.000 0.000; C -1.491 -1.186 -0.136; H -1.449 -1.948 0.646; H -1.496 -1.698 -1.101; H -2.434 -0.647 -0.031; C 1.835 2.104 -0.841; N 1.405 1.120 0.124; H 2.849 1.917 -1.218; H 1.819 3.127 -0.441; H 1.175 2.101 -1.711; H 1.995 1.100 0.939"}}, {"species": "ZnMe", "name": "methylzinc", "formula": "CH3Zn", "spin": "doublet", "⟨S²⟩_in_ωB97M-V": 0.756, "starts_relaxed": {"by the learned potential": 16, "by DFT, until clearly higher": 3}, "in_PBE0-D3(BJ)": {"bonds_to_the_centre": [{"ligand": "Me", "count": 1, "distances_Å": {"Zn–C": 2.005}, "bond_order": 0.64, "relaxed_force_constant_N_per_m": 138, "ligand's_intrinsic_charge_e": -0.57}], "centre's_charge_e": {"intrinsic": 0.57, "Bader": 0.32}, "centre's_intrinsic_spin_population": 0.57, "dipole_moment_D": 0.25, "highest_filled_level_eV": -5.12, "orbital_gap_eV": 2.98, "zero_point_energy_kJ_per_mol": 89.6, "entropy_at_298_K_J_per_mol_K": 254, "strongest_harmonic_infrared_bands_[cm⁻¹,km/mol]": [[452, 9], [1099, 5], [1432, 8], [3048, 14], [3156, 14]], "atoms_Å": "Zn 0.000 0.000 0.000; C -0.576 1.167 -1.526; H -1.552 1.592 -1.293; H -0.636 0.559 -2.429; H 0.159 1.962 -1.656"}}, {"species": "NHMe", "name": "methylaminyl radical", "formula": "CH4N", "smiles": "C[NH]", "spin": "doublet", "⟨S²⟩_in_ωB97M-V": 0.754}], "run_times": ["search over shapes, conformers and spins, with the learned potential OrbMol-v2, 3 runs (5 to 11 atoms): 15 to 20 s each on 4 vCPUs (AMD EPYC).", "PBE0-D3(BJ) relaxations and vibrations, in the DFT code, 3 runs (5 to 11 atoms): 23 to 110 s each on 4 vCPUs (AMD EPYC).", "single points in four functionals, with PBE0's charges and bond orders, in the DFT code, 3 runs (5 to 11 atoms): 20 to 75 s each on 4 vCPUs (AMD EPYC).", "CCSD(T) in a triple-zeta basis, and MP2 in a quadruple-zeta one, in the DFT code (11 atoms): 34 s on 16 vCPUs (AMD EPYC).", "CCSD(T) in a triple-zeta basis, and MP2 in a quadruple-zeta one, in the DFT code, 2 runs (5 to 6 atoms): 11 to 20 s each on 4 vCPUs (AMD EPYC).", "PBE0-D3(BJ) single points of the two unrelaxed fragments, in the DFT code (5 atoms): 7 s on 4 vCPUs (AMD EPYC)."]}